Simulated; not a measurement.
{"formula": "GaNb4Te8", "space_group": "R3m", "property": "Bader charges", "method": {"name": "r²SCAN+rVV10, with Bader's analysis of the density", "program": "our DFT code", "known_error": "In our tests on over 100 crystals, our DFT code's and VASP's mean charges of an element differed by 0.01 e in the median, and by about 0.3 e at most, in perchlorates, where our DFT code's match a calculation with all the electrons."}, "notes": ["Sites are numbered by element in the order of the structure's list, and are given only where an element's atoms differ by 0.05 e or more.", "A Bader charge is not an oxidation state: in a salt it's usually smaller, and in an alloy it also counts how the atoms share the space.", "Our own script averages the atoms' charges, and gives any maximum of the density on a bond between two like atoms of a non-metal or metalloid to those atoms.", "The values leave out spin–orbit coupling.", "The remaining notes are on the crystal's structure and ground state.", "r²SCAN+rVV10 can choose the wrong magnetic order, or give one to a crystal that really has none."], "caution": "The crystal's structure or ground state is in some doubt; see the notes after the results.", "values": {"mean_charges_e": {"Ga": 0.66, "Nb": 1.14, "Te": -0.65}, "charges_of_unlike_sites_e": {"Nb1": 1.24, "Nb2": 1.11}, "mean_basin_volumes_Å3": {"Ga": 18.3, "Nb": 16.0, "Te": 33.6}}, "structure": {"cell": {"a": 7.859, "c": 19.689}, "sites": [["Ga", "3a", 0, 0, 0], ["Nb", "3a", 0, 0, 0.3895], ["Nb", "9b", 0.2044, 0.7956, 0.1975], ["Te", "3a", 0, 0, 0.1337], ["Te", "3a", 0, 0, 0.6357], ["Te", "9b", 0.1804, 0.8196, 0.4482], ["Te", "9b", 0.1795, 0.8205, 0.9491]], "relaxed_in": "r²SCAN+rVV10", "starting_structure": "a calculated one, made by putting other elements into a structure from the Materials Project or the Crystallography Open Database and relaxing it with the learned potential PET-OMat"}, "ground_state": {"method": "r²SCAN+rVV10", "program": "our DFT code", "energy_above_hull_meV_per_atom": 12, "magnetic_order": "ferromagnetic"}, "notes_on_the_results": {"notes": ["The remaining notes are on the crystal's structure and ground state.", "The crystal's relaxation began in space group F-43m with 13 atoms in the primitive cell, and didn't keep that symmetry.", "Calculated moments can open a gap as narrow as this crystal's in one that is really a metal, as r²SCAN's do in TaSe₂, though a real gap may also be wider."]}, "run_times": {"this_property": ["Our DFT code, r²SCAN+rVV10 single point with Bader charges (13 atoms, 5×5×5 k-mesh, spin-polarised): 72 s on 16 vCPUs (AMD EPYC)."]}}